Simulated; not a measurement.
{"material": "Si₀.₈₁₂₅Ge₀.₁₈₇₅/Ge on Ge(001)", "family": "junctions of silicon, germanium and tin", "design": {"substrate": "Ge", "face": "001", "first": "Si0.8125Ge0.1875", "second": "Ge"}, "junction": "Si₀.₈₁₂₅Ge₀.₁₈₇₅/Ge on Ge(001)", "substrate": "Ge", "face": "001", "method": "VASP. Each layer is strained to the substrate's lattice and relaxed in r²SCAN+rVV10. Its band edges are HSE06's, plus the shift that spin–orbit coupling gives the valence edge in r²SCAN. A superlattice of the two, relaxed in r²SCAN, lines them up. An alloy's conduction edge is the centre of its lowest unfolded valley. Its valence edge comes from the centre of its cell's three top levels, split again by the standard three-band formula, with its parents' calculated splitting under this strain and the cell's own strength of spin–orbit coupling.", "check_against_measurements": {"summary": "Against 19 measured junctions on (001), the barrier for holes missed by 0.10 eV on average, which passed narrowly. Most were measured by only one laboratory each, 17 have pure silicon as one side, and only three differ in tin, by up to 10%. The four barriers for electrons all join silicon to alloys with at most 35% germanium, so those in germanium-rich or tin alloys are unchecked, as are junctions of germanium with its tin alloys, the (110) face and the gaps.", "properties": {"barrier for holes": {"bar": "met", "least_change_taken_as_resolved": "0.2 eV"}, "barrier for electrons": {"bar": "missed, with only four measured junctions against the six needed, though those were 0.05 eV off on average", "least_change_taken_as_resolved": "0.2 eV"}}}, "limits": "The atoms are at rest and the interfaces abrupt. Each layer is taken as coherent and uniform, whether or not it could be grown so. This method's gaps are mostly too small, by up to about 0.3 eV in cubic III–V compounds, 0.5 in cubic II–VI ones and 0.9 in ZnO, so it can close a narrow gap that is really open. Against the centre of the top levels in cells of 256 atoms, in r²SCAN without spin–orbit coupling, an alloy's valence edge was mostly within 0.04 eV, but up to 0.12 too low in alloys of very unlike anions, whose highest, partly localised level lay up to 0.18 above it. The small cell also mixes the valleys, so the conduction edge can lie 0.3 eV above the cell's lowest level, and is then uncertain by about 0.1.", "definition": "A barrier is the step in energy that a carrier meets in passing from the first layer into the second, as the mean of the superlattice's two interfaces. For electrons it is the second layer's conduction edge less the first's, and for holes the first layer's valence edge less the second's.", "barriers_eV": {"HSE06": {"electrons": 0.628, "holes": -0.334}, "HSE06 with spin–orbit coupling": {"electrons": 0.628, "holes": -0.426}}, "alignment_as_calculated": "of type II, with electrons in the first layer and holes in the second, whose edges lie 0.09 eV apart (within the method's error of touching)", "first_layer": {"material": "Si0.8125Ge0.1875", "cell": "one special quasirandom structure of 32 atoms", "unstrained_a_by_Vegards_law_A": 5.473, "mean_strain_in_plane_percent": 3.23, "strain_along_growth_axis_percent": -2.65, "mean_tensile_stress_in_plane_GPa": 5.3, "mean_bond_lengths_A": {"Ge–Ge": 2.467, "Si–Ge": 2.422, "Si–Si": 2.388}, "band_gap_eV": {"HSE06": 0.518, "HSE06 with spin–orbit coupling": 0.513}, "HSE06_valleys_above_conduction_edge_eV": {"Δ": [0.54, 0.54, 0.0], "X": [0.61, 0.62, 0.19], "L": [0.9, 0.89, 0.89, 0.9], "Γ": [2.26]}, "splitting_of_top_two_valence_bands_from_its_parents_under_this_strain_eV": 0.383, "small_cells_own_highest_level_above_the_valence_edge_eV": -0.007, "structure_before_relaxing": {"cell_A": [[7.99, 0.0, 0.0], [0.0, 7.99, 0.0], [0.0, 0.0, 10.623]], "symbols": ["Si", "Si", "Si", "Si", "Si", "Si", "Ge", "Si", "Si", "Ge", "Si", "Si", "Si", "Si", "Si", "Si", "Si", "Ge", "Ge", "Si", "Si", "Si", "Si", "Ge", "Si", "Si", "Si", "Si", "Si", "Si", "Si", "Ge"], "positions_A": [[0.0, 0.0, 0.664], [1.998, 0.0, 1.992], [1.998, 1.998, 3.32], [0.0, 1.998, 4.648], [0.0, 0.0, 5.976], [1.998, 0.0, 7.304], [1.998, 1.998, 8.631], [0.0, 1.998, 9.959], [0.0, 3.995, 0.664], [1.998, 3.995, 1.992], [1.998, 5.993, 3.32], [0.0, 5.993, 4.648], [0.0, 3.995, 5.976], [1.998, 3.995, 7.304], [1.998, 5.993, 8.631], [0.0, 5.993, 9.959], [3.995, 0.0, 0.664], [5.993, 0.0, 1.992], [5.993, 1.998, 3.32], [3.995, 1.998, 4.648], [3.995, 0.0, 5.976], [5.993, 0.0, 7.304], [5.993, 1.998, 8.631], [3.995, 1.998, 9.959], [3.995, 3.995, 0.664], [5.993, 3.995, 1.992], [5.993, 5.993, 3.32], [3.995, 5.993, 4.648], [3.995, 3.995, 5.976], [5.993, 3.995, 7.304], [5.993, 5.993, 8.631], [3.995, 5.993, 9.959]]}, "structure_after_relaxing": {"cell_A": [[7.99, 0.0, 0.0], [0.0, 7.99, 0.0], [0.0, 0.0, 10.656]], "symbols": ["Si", "Si", "Si", "Si", "Si", "Si", "Ge", "Si", "Si", "Ge", "Si", "Si", "Si", "Si", "Si", "Si", "Si", "Ge", "Ge", "Si", "Si", "Si", "Si", "Ge", "Si", "Si", "Si", "Si", "Si", "Si", "Si", "Ge"], "positions_A": [[0.024, -0.006, 0.645], [1.991, -0.001, 2.008], [1.994, 1.973, 3.356], [0.026, 1.997, 4.693], [-0.003, -0.008, 5.988], [1.99, -0.029, 7.301], [1.97, 2.001, 8.632], [-0.026, 1.998, 10.0], [-0.026, 4.003, 0.645], [1.99, 3.995, 2.008], [1.994, 6.017, 3.354], [-0.003, 5.992, 4.665], [0.005, 4.002, 5.988], [1.99, 4.024, 7.301], [1.972, 5.989, 8.633], [0.003, 5.993, 9.973], [3.972, -0.007, 0.687], [6.0, -0.03, 1.993], [5.995, 2.024, 3.358], [3.969, 1.997, 4.695], [3.998, -0.008, 6.0], [6.001, -0.001, 7.316], [6.019, 1.994, 8.634], [4.022, 1.998, 10.003], [4.02, 4.004, 0.686], [5.999, 4.024, 1.994], [5.996, 5.968, 3.354], [3.998, 5.992, 4.667], [3.991, 4.002, 6.0], [6.001, 3.996, 7.316], [6.018, 5.996, 8.633], [3.992, 5.993, 9.975]]}}, "second_layer": {"material": "Ge", "cell": "four atoms", "unstrained_a_by_Vegards_law_A": 5.65, "mean_strain_in_plane_percent": 0.0, "strain_along_growth_axis_percent": 0.0, "mean_tensile_stress_in_plane_GPa": -0.0, "mean_bond_lengths_A": {"Ge–Ge": 2.447}, "band_gap_eV": {"HSE06": 0.812, "HSE06 with spin–orbit coupling": 0.716}, "HSE06_valleys_above_conduction_edge_eV": {"L": [-0.0, -0.0, 0.0, 0.0], "Γ": [0.09], "Δ": [0.24, 0.24, 0.24], "X": [0.44, 0.44, 0.44]}, "r2SCAN_splitting_of_top_two_valence_bands_eV": 0.0, "structure_before_relaxing": {"cell_A": [[3.995, 0.0, 0.0], [0.0, 3.995, 0.0], [0.0, 0.0, 5.65]], "symbols": ["Ge", "Ge", "Ge", "Ge"], "positions_A": [[0.0, 0.0, 0.706], [1.998, 0.0, 2.119], [1.998, 1.998, 3.531], [0.0, 1.998, 4.944]]}, "structure_after_relaxing": {"cell_A": [[3.995, 0.0, 0.0], [0.0, 3.995, 0.0], [0.0, 0.0, 5.65]], "symbols": ["Ge", "Ge", "Ge", "Ge"], "positions_A": [[0.0, 0.0, 0.706], [1.998, 0.0, 2.119], [1.998, 1.998, 3.531], [0.0, 1.998, 4.944]]}}, "superlattice_before_relaxing": {"cell_A": [[7.99, 0.0, 0.0], [0.0, 7.99, 0.0], [0.0, 0.0, 32.935]], "symbols": ["Si", "Si", "Si", "Si", "Si", "Si", "Ge", "Si", "Si", "Ge", "Si", "Si", "Si", "Si", "Si", "Si", "Si", "Ge", "Ge", "Si", "Si", "Si", "Si", "Ge", "Si", "Si", "Si", "Si", "Si", "Si", "Si", "Ge", "Si", "Si", "Si", "Si", "Si", "Ge", "Si", "Si", "Si", "Ge", "Ge", "Si", "Si", "Si", "Si", "Si", "Ge", "Ge", "Ge", "Ge", "Ge", "Ge", "Ge", "Ge", "Ge", "Ge", "Ge", "Ge", "Ge", "Ge", "Ge", "Ge", "Ge", "Ge", "Ge", "Ge", "Ge", "Ge", "Ge", "Ge", "Ge", "Ge", "Ge", "Ge", "Ge", "Ge", "Ge", "Ge", "Ge", "Ge", "Ge", "Ge", "Ge", "Ge", "Ge", "Ge", "Ge", "Ge", "Ge", "Ge", "Ge", "Ge", "Ge", "Ge"], "positions_A": [[0.024, 7.984, 0.645], [1.991, 7.99, 2.008], [1.994, 1.973, 3.356], [0.026, 1.997, 4.693], [7.988, 7.982, 5.988], [1.99, 7.961, 7.301], [1.97, 2.001, 8.632], [7.965, 1.998, 10.0], [7.964, 4.003, 0.645], [1.99, 3.995, 2.008], [1.994, 6.017, 3.354], [7.988, 5.992, 4.665], [0.005, 4.002, 5.988], [1.99, 4.024, 7.301], [1.972, 5.989, 8.633], [0.003, 5.993, 9.973], [3.972, 7.983, 0.687], [6.0, 7.961, 1.993], [5.995, 2.024, 3.358], [3.969, 1.997, 4.695], [3.998, 7.982, 6.0], [6.001, 7.99, 7.316], [6.019, 1.994, 8.634], [4.022, 1.998, 10.003], [4.02, 4.004, 0.686], [5.999, 4.024, 1.994], [5.996, 5.968, 3.354], [3.998, 5.992, 4.667], [3.991, 4.002, 6.0], [6.001, 3.996, 7.316], [6.018, 5.996, 8.633], [3.992, 5.993, 9.975], [0.024, 7.984, 11.302], [1.991, 7.99, 12.665], [1.994, 1.973, 14.012], [0.026, 1.997, 15.349], [7.964, 4.003, 11.302], [1.99, 3.995, 12.664], [1.994, 6.017, 14.01], [7.988, 5.992, 15.322], [3.972, 7.983, 11.343], [6.0, 7.961, 12.65], [5.995, 2.024, 14.014], [3.969, 1.997, 15.351], [4.02, 4.004, 11.343], [5.999, 4.024, 12.65], [5.996, 5.968, 14.011], [3.998, 5.992, 15.324], [7.99, 7.99, 16.691], [1.998, 7.99, 18.103], [1.998, 1.998, 19.516], [7.99, 1.998, 20.928], [7.99, 7.99, 22.341], [1.998, 7.99, 23.753], [1.998, 1.998, 25.166], [7.99, 1.998, 26.578], [7.99, 7.99, 27.991], [1.998, 7.99, 29.403], [1.998, 1.998, 30.816], [7.99, 1.998, 32.228], [7.99, 3.995, 16.691], [1.998, 3.995, 18.103], [1.998, 5.993, 19.516], [7.99, 5.993, 20.928], [7.99, 3.995, 22.341], [1.998, 3.995, 23.753], [1.998, 5.993, 25.166], [7.99, 5.993, 26.578], [7.99, 3.995, 27.991], [1.998, 3.995, 29.403], [1.998, 5.993, 30.816], [7.99, 5.993, 32.228], [3.995, 7.99, 16.691], [5.993, 7.99, 18.103], [5.993, 1.998, 19.516], [3.995, 1.998, 20.928], [3.995, 7.99, 22.341], [5.993, 7.99, 23.753], [5.993, 1.998, 25.166], [3.995, 1.998, 26.578], [3.995, 7.99, 27.991], [5.993, 7.99, 29.403], [5.993, 1.998, 30.816], [3.995, 1.998, 32.228], [3.995, 3.995, 16.691], [5.993, 3.995, 18.103], [5.993, 5.993, 19.516], [3.995, 5.993, 20.928], [3.995, 3.995, 22.341], [5.993, 3.995, 23.753], [5.993, 5.993, 25.166], [3.995, 5.993, 26.578], [3.995, 3.995, 27.991], [5.993, 3.995, 29.403], [5.993, 5.993, 30.816], [3.995, 5.993, 32.228]]}, "superlattice_after_relaxing": {"cell_A": [[7.99, 0.0, 0.0], [0.0, 7.99, 0.0], [0.0, 0.0, 32.935]], "symbols": ["Si", "Si", "Si", "Si", "Si", "Si", "Ge", "Si", "Si", "Ge", "Si", "Si", "Si", "Si", "Si", "Si", "Si", "Ge", "Ge", "Si", "Si", "Si", "Si", "Ge", "Si", "Si", "Si", "Si", "Si", "Si", "Si", "Ge", "Si", "Si", "Si", "Si", "Si", "Ge", "Si", "Si", "Si", "Ge", "Ge", "Si", "Si", "Si", "Si", "Si", "Ge", "Ge", "Ge", "Ge", "Ge", "Ge", "Ge", "Ge", "Ge", "Ge", "Ge", "Ge", "Ge", "Ge", "Ge", "Ge", "Ge", "Ge", "Ge", "Ge", "Ge", "Ge", "Ge", "Ge", "Ge", "Ge", "Ge", "Ge", "Ge", "Ge", "Ge", "Ge", "Ge", "Ge", "Ge", "Ge", "Ge", "Ge", "Ge", "Ge", "Ge", "Ge", "Ge", "Ge", "Ge", "Ge", "Ge", "Ge"], "positions_A": [[0.03, 7.987, 0.671], [2.0, 7.99, 2.015], [1.999, 1.973, 3.361], [0.026, 1.997, 4.69], [7.987, 7.982, 5.984], [1.989, 7.961, 7.297], [1.971, 2.002, 8.629], [7.964, 1.998, 9.995], [7.97, 4.0, 0.671], [2.0, 3.996, 2.015], [1.999, 6.017, 3.358], [7.986, 5.992, 4.66], [0.005, 4.003, 5.984], [1.989, 4.025, 7.297], [1.971, 5.989, 8.628], [0.002, 5.993, 9.967], [3.965, 7.987, 0.669], [5.991, 7.965, 1.987], [5.992, 2.024, 3.358], [3.97, 1.997, 4.7], [4.0, 7.982, 6.001], [6.002, 7.99, 7.314], [6.02, 1.994, 8.63], [4.023, 1.998, 9.999], [4.015, 4.0, 0.669], [5.99, 4.02, 1.988], [5.992, 5.968, 3.347], [4.0, 5.992, 4.67], [3.992, 4.002, 6.001], [6.002, 3.996, 7.314], [6.019, 5.997, 8.628], [3.992, 5.993, 9.97], [0.023, 7.983, 11.295], [1.989, 7.989, 12.658], [1.992, 1.973, 14.002], [0.027, 1.997, 15.336], [7.964, 4.003, 11.295], [1.989, 3.996, 12.657], [1.991, 6.017, 14.001], [7.993, 5.992, 15.317], [3.972, 7.983, 11.339], [6.001, 7.958, 12.646], [5.998, 2.024, 14.005], [3.968, 1.997, 15.326], [4.02, 4.004, 11.339], [6.001, 4.027, 12.646], [5.999, 5.968, 14.012], [3.992, 5.992, 15.306], [7.99, 7.987, 16.682], [1.999, 7.985, 18.1], [1.998, 1.996, 19.512], [7.99, 1.997, 20.925], [7.989, 7.991, 22.34], [1.997, 7.99, 23.755], [1.997, 1.998, 25.17], [7.99, 1.998, 26.584], [7.991, 7.991, 27.999], [1.997, 7.992, 29.417], [1.998, 2.003, 30.831], [7.991, 1.998, 32.252], [8.002, 3.998, 16.682], [1.999, 4.0, 18.109], [1.998, 5.994, 19.52], [7.988, 5.993, 20.927], [7.99, 3.995, 22.34], [1.997, 3.995, 23.755], [1.997, 5.992, 25.17], [7.99, 5.993, 26.585], [7.988, 3.995, 27.999], [1.997, 3.994, 29.409], [1.998, 5.987, 30.821], [7.996, 5.993, 32.244], [3.995, 7.986, 16.676], [5.991, 7.99, 18.098], [5.992, 1.999, 19.51], [3.995, 1.997, 20.926], [3.996, 7.991, 22.341], [5.993, 7.991, 23.756], [5.993, 1.997, 25.17], [3.995, 1.998, 26.584], [3.994, 7.991, 27.999], [5.993, 7.991, 29.412], [5.992, 1.992, 30.832], [3.995, 1.998, 32.252], [3.984, 3.998, 16.676], [5.991, 3.994, 18.089], [5.992, 5.991, 19.51], [3.997, 5.993, 20.929], [3.996, 3.995, 22.341], [5.993, 3.995, 23.756], [5.993, 5.993, 25.17], [3.995, 5.993, 26.584], [3.997, 3.995, 27.999], [5.993, 3.995, 29.42], [5.992, 5.998, 30.83], [3.989, 5.993, 32.244]]}, "run_times": ["r²SCAN+rVV10 relaxation of a strained layer in VASP, 2 runs (4 to 32 atoms): 76 to 745 s each on 16 vCPUs (Intel Xeon).", "r²SCAN and HSE06 levels of a strained layer in VASP, 2 runs (4 to 32 atoms): 237 to 601 s each on 16 vCPUs (AMD EPYC, Intel Xeon).", "r²SCAN levels of a strained layer, without and with spin–orbit coupling, in VASP, 2 runs (4 to 32 atoms): 44 to 301 s each on 16 vCPUs (AMD EPYC, Intel Xeon).", "r²SCAN relaxation of the superlattice in VASP (96 atoms): 505 s on 60 vCPUs (Intel Xeon)."]}